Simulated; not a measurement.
{"material": "GaN with Y on 8.33% of the cation sites, as a (0001) film at +1% biaxial strain", "series": ["GaN with 4 X on cation sites, in a cell of 48 formula units, as a film at +1% strain: the element X changes", "Wurtzites with 4 Y on cation sites, in a cell of 48 formula units, as a film at +1% strain: the host changes", "GaN with 4 Y on cation sites, in a cell of 48 formula units, as a film: the strain changes", "GaN with n Y on cation sites, in a cell of 48 formula units, as a film at +1% strain: the number n changes"], "method": "Plane-wave PAW DFT in our DFT code, with static nuclei, in a neutral periodic cell of 48 formula units, Ga44Y4N48. Structures were searched with the learned potential PET-MAD, which also proposed the steps, and relaxed on r²SCAN+rVV10's forces at the k-point (¼, ¼, ¼). Values in r²SCAN, PBEsol and LDA are each relaxed again in that functional, on its own lattice, and HSE06's are single points on the r²SCAN+rVV10 structures. Energies, gaps and charges are taken on four k-points that include Γ, after a search for lower electronic states, which also tries spin in the main method, and in the others if the gap is narrow. A gap is between the last filled and the first empty level there, a defect's included. The smooth cutoff is centred at 570 eV, or 510 eV in HSE06. The film is a bulk cell with no surfaces, whose plane is held at this strain from the same composition's stress-free wurtzite phase (positive is tensile). Its height is free. The cations are in one fixed quasi-random arrangement. Coordinations are Hoppe's effective ones, with their weighted bond lengths. The dopants' and vacancies' sites aren't searched again in the reversed state, so it can differ in energy. Uniform reversal is a climbing elastic band on which the columns of atoms along c are held in step. The atoms are otherwise free. A barrier is its top over the starting state. That top wasn't tested for a second unstable direction, so a lower way may lie beside it. The polarisation is half the charge that a reversal moves along c, by Berry phases. Those phases, and the images' and the reversed state's energies, are at (¼, ¼, ¼). The steepest slope is the field along c at which the band's own path would run downhill throughout. Nothing is relaxed in a field, so it only estimates the intrinsic coercive field. Real films switch by nuclei and moving walls, at lower fields. The free path holds no atoms, and its barrier depends on the cell's size. It was searched with PET-MAD, on which its way between the saddles rests. The other methods have only the saddle that is highest in the main one.", "known_errors": ["The checks against measurements give mean differences, for r²SCAN+rVV10 unless another method is named. Our marks were set beforehand. A value's is in brackets, and changes between compositions or stresses have to be within 50% of their size, with 80% going the right way.", "The polarisation, against the remanent one of AlScN, AlBN, AlYN, AlGdN, GaScN and ZnMgO films: 7% off on 15 values (mark 10%); the changes are 37% off; 6 of 6 go the right way. This met our marks.", "The steepest slope of a uniform reversal's energy against its polarisation, in stress-free cells, against alloy films' coercive fields: 4.0 times as large on 9 values (mark 50%). This missed our marks. In clamped AlScN it's 6 times. Films switch by nuclei and moving walls.", "That slope's relative changes, against those of coercive fields: the changes are 39% off; 12 of 14 go the right way. This met our marks.", "Barriers have no measured values. Other dopants weren't checked, nor the effects of vacancies.", "VASP's r²SCAN+rVV10 differs by 1% on 6 barriers (of 228 meV per formula unit on average).", "In undoped crystals, on 24 barriers (of 409 meV per formula unit on average), the differences from the RPA are 3% for r²SCAN+rVV10, 4% for r²SCAN, 8% for PBEsol, 4% for LDA and 2% for HSE06.", "The free path is searched twice, the second time harder, and the lower sound one is kept. ", "Our DFT code warns that the Berry phases' mesh is coarse, but 2×2×4 k-points changed 7 polarisations by 0.2% at most.", "Another quasi-random arrangement of the dopants changed 12 uniform barriers by 4% on average, and 19 meV per formula unit at most."], "starting_state": {"r²SCAN+rVV10": {"a_A": 3.264, "c_A": 5.177, "c_over_a": 1.586, "mean_u": 0.3825, "least_and_most_buckling_of_a_column_A": [0.46, 0.66], "volume_per_cation_site_A3": 23.88, "by_element": {"Ga": {"coordination": 4.0, "bond_A": 1.961, "bader_charge_e": 1.65}, "Y": {"coordination": 4.0, "bond_A": 2.212, "bader_charge_e": 2.01}, "N": {"coordination": 3.9, "bond_A": 1.97, "bader_charge_e": -1.68}}, "mean_stress_in_the_plane_GPa": 3.7}, "gap_eV": {"r²SCAN+rVV10": 2.2, "HSE06": 3.06}}, "uniform_reversal": {"by the layered hexagonal structure": {"motion": "Each buckled layer flattens, and buckles the other way.", "barrier_meV_per_formula_unit": {"r²SCAN+rVV10": 461.3, "r²SCAN": 457.5, "PBEsol": 436.3, "LDA": 457.4, "HSE06": 463.0}, "polarisation_uC_per_cm2": {"r²SCAN+rVV10": 123.0, "r²SCAN": 122.5, "PBEsol": 122.8, "LDA": 125.1}, "steepest_slope_as_a_field_there_and_back_MV_per_cm": {"r²SCAN+rVV10": [37.9, 37.8], "r²SCAN": [37.8, 37.9], "PBEsol": [35.7, 35.7], "LDA": [37.7, 37.8]}, "reversed_state's_energy_meV_per_formula_unit": {"r²SCAN+rVV10": 0.3, "r²SCAN": 0.3, "PBEsol": 0.3, "LDA": 0.3}, "r²SCAN+rVV10": {"anions'_mean_travel_against_the_cations_A": 1.216, "effective_charge_of_an_anion_over_that_travel_e": -3.01, "images": {"charge_switched_uC_per_cm2": [0.0, 2.7, 11.1, 27.4, 53.4, 85.9, 123.0, 159.1, 191.9, 218.6, 235.4, 243.2, 246.0], "energy_meV_per_formula_unit": [0.0, 3.8, 26.9, 95.9, 239.6, 393.6, 461.8, 397.3, 243.8, 95.8, 25.2, 4.3, 0.3], "largest_force_left_eV_per_A": 0.04}}, "top": {"r²SCAN+rVV10": {"a_A": 3.264, "c_A": 4.981, "c_over_a": 1.526, "mean_u": 0.5, "least_and_most_buckling_of_a_column_A": [-0.01, 0.01], "volume_per_cation_site_A3": 22.98, "by_element": {"Ga": {"coordination": 3.1, "bond_A": 1.874, "bader_charge_e": 1.69}, "Y": {"coordination": 4.3, "bond_A": 2.188, "bader_charge_e": 1.99}, "N": {"coordination": 3.0, "bond_A": 1.88, "bader_charge_e": -1.71}}, "mean_stress_in_the_plane_GPa": -12.4}, "gap_eV": {"r²SCAN+rVV10": 2.09, "HSE06": 2.91}}}}, "lowest_free_path_found": {"search": "PET-MAD relaxed 10 paths, towards 1 reversed state. The one that was kept, by its r²SCAN+rVV10 top, began as the route by the layered hexagonal structure, taken by single columns. It has 20 high summits in PET-MAD, of which r²SCAN+rVV10 refined 1.", "barrier_meV_per_formula_unit": {"r²SCAN+rVV10": 96.0, "r²SCAN": 90.6, "PBEsol": 90.4, "LDA": 96.5, "HSE06": 88.9}, "r²SCAN+rVV10": {"barrier_eV_per_cell": 4.61, "barrier_over_the_lowest_uniform_one": 0.21, "columns_at_the_top": {"under a fifth of the way": 15, "on their way": 1, "over four fifths of the way": 8}}, "top": {"r²SCAN+rVV10": {"a_A": 3.264, "c_A": 5.253, "c_over_a": 1.609, "mean_u": 0.4641, "least_and_most_buckling_of_a_column_A": [-0.68, 0.68], "volume_per_cation_site_A3": 24.23, "by_element": {"Ga": {"coordination": 3.9, "bond_A": 1.952, "bader_charge_e": 1.65}, "Y": {"coordination": 4.1, "bond_A": 2.221, "bader_charge_e": 2.02}, "N": {"coordination": 3.8, "bond_A": 1.961, "bader_charge_e": -1.69}}, "mean_stress_in_the_plane_GPa": 2.0}, "gap_eV": {"r²SCAN+rVV10": 2.01, "HSE06": 2.86}}}, "changes": {"from": "GaN with Y on 8.33% of the cation sites, as a (0001) film at 0% biaxial strain", "the barrier to uniform reversal by the layered hexagonal structure, in meV per formula unit": {"r²SCAN+rVV10": -46.6, "r²SCAN": -41.7, "PBEsol": -44.7, "LDA": -48.5, "HSE06": -42.6, "methods_agree_on_the_sign": "yes"}, "the barrier on the lowest free path found, in meV per formula unit": {"r²SCAN+rVV10": -5.9, "r²SCAN": -5.0, "PBEsol": -5.4, "LDA": -6.4, "HSE06": -4.2, "methods_agree_on_the_sign": "yes"}, "the polarisation that reverses by the layered hexagonal structure, in μC/cm²": {"r²SCAN+rVV10": -4.2, "r²SCAN": -4.1, "PBEsol": -4.2, "LDA": -4.4, "methods_agree_on_the_sign": "yes"}}, "r²SCAN+rVV10_structure_at_the_top_by_the_layered_hexagonal_structure": {"cell_A": [[9.792, 0.0, 0.0], [0.0, 11.306, 0.0], [0.0, 0.0, 9.962]], "fractional_positions": {"Ga": "0.0015 0.0012 0.9729; 0.1666 0.2515 0.9725; 0.0027 0.1676 0.2141; 0.1637 0.4184 0.2154; 0.9915 0.0023 0.4677; 0.1585 0.2511 0.4677; 0.9997 0.1685 0.7280; 0.1618 0.4162 0.7199; 0.0007 0.4998 0.9713; 0.1654 0.7503 0.9677; 0.0034 0.6663 0.2149; 0.1638 0.9146 0.2153; 0.9893 0.4991 0.4690; 0.1563 0.7509 0.4722; 0.9990 0.6645 0.7272; 0.1606 0.9163 0.7235; 0.3318 0.9992 0.9702; 0.4995 0.2458 0.9717; 0.3296 0.1682 0.2153; 0.4983 0.4086 0.2194; 0.5070 0.2473 0.4715; 0.3287 0.1612 0.7271; 0.3321 0.5007 0.9677; 0.4992 0.7517 0.9646; 0.3294 0.6702 0.2117; 0.4975 0.9233 0.2156; 0.5067 0.7528 0.4777; 0.3289 0.6737 0.7262; 0.5024 0.9171 0.7271; 0.6679 0.9987 0.9696; 0.8338 0.2481 0.9733; 0.6674 0.1651 0.2131; 0.8360 0.4091 0.2101; 0.6755 0.0009 0.4730; 0.8333 0.2489 0.4685; 0.6723 0.1587 0.7283; 0.8393 0.4150 0.7322; 0.6686 0.4992 0.9710; 0.8358 0.7516 0.9716; 0.8377 0.9226 0.2159; 0.6752 0.4981 0.4733; 0.8369 0.7519 0.4722; 0.6733 0.6729 0.7249; 0.8384 0.9171 0.7265", "Y": "0.3317 0.9990 0.4709; 0.5046 0.4126 0.7245; 0.3287 0.5053 0.4654; 0.6665 0.6666 0.2206", "N": "0.0024 0.0048 0.2081; 0.1655 0.2516 0.2104; 0.9979 0.1646 0.4788; 0.1424 0.4107 0.4532; 0.0007 0.0028 0.7326; 0.1673 0.2517 0.7297; 0.0000 0.1681 0.9634; 0.1684 0.4179 0.9832; 0.9959 0.5016 0.2073; 0.1651 0.7483 0.2075; 0.9981 0.6613 0.4801; 0.1414 0.9100 0.4589; 0.0013 0.4986 0.7330; 0.1618 0.7532 0.7325; 0.9982 0.6665 0.9620; 0.1675 0.9167 0.9799; 0.3302 0.0028 0.2256; 0.4975 0.2448 0.2109; 0.3316 0.1887 0.4717; 0.5188 0.4100 0.4792; 0.3285 0.9947 0.7158; 0.5018 0.2244 0.7311; 0.3309 0.1645 0.9706; 0.4976 0.4154 0.9633; 0.3362 0.5017 0.2243; 0.4816 0.7629 0.2100; 0.3320 0.6941 0.4750; 0.5232 0.9123 0.4847; 0.3159 0.5095 0.7109; 0.5023 0.7485 0.7320; 0.3331 0.6659 0.9641; 0.4982 0.9190 0.9580; 0.6667 0.9983 0.2084; 0.8366 0.2449 0.2238; 0.6694 0.1634 0.4607; 0.8325 0.4130 0.4710; 0.6724 0.9956 0.7346; 0.8313 0.2495 0.7182; 0.6686 0.1660 0.9806; 0.8351 0.4133 0.9712; 0.6662 0.4784 0.2065; 0.8535 0.7612 0.2318; 0.6688 0.6635 0.4672; 0.8337 0.9169 0.4708; 0.6884 0.5118 0.7369; 0.8375 0.7536 0.7118; 0.6688 0.6690 0.9776; 0.8354 0.9160 0.9717"}}, "run_times": ["one route's r²SCAN+rVV10 relaxations and elastic bands in our DFT code, with starts and steps from PET-MAD (96 atoms): 980 s on 8 vCPUs (Intel Xeon).", "a search for paths with PET-MAD, and its r²SCAN+rVV10 saddles in our DFT code, 2 runs (96 atoms): 5,318 to 8,513 s each on 16 vCPUs (Intel Xeon).", "r²SCAN+rVV10 single points in our DFT code, with a search for lower electronic states and Bader charges (96 atoms): 681 s on 8 vCPUs (AMD EPYC).", "the phases, bands and saddle relaxed again in r²SCAN, in our DFT code, with steps from PET-MAD (96 atoms): 701 s on 8 vCPUs (Intel Xeon).", "r²SCAN single points in our DFT code, with a search for lower electronic states (96 atoms): 300 s on 8 vCPUs (AMD EPYC).", "the phases, bands and saddle relaxed again in PBEsol, in our DFT code, with steps from PET-MAD (96 atoms): 591 s on 8 vCPUs (Intel Xeon).", "PBEsol single points in our DFT code, with a search for lower electronic states (96 atoms): 79 s on 8 vCPUs (AMD EPYC).", "the phases, bands and saddle relaxed again in LDA, in our DFT code, with steps from PET-MAD (96 atoms): 578 s on 8 vCPUs (Intel Xeon).", "LDA single points in our DFT code, with a search for lower electronic states (96 atoms): 96 s on 8 vCPUs (AMD EPYC).", "HSE06 single points in our DFT code, with a search for lower electronic states (96 atoms): 30 s on one H100.", "r²SCAN+rVV10 single points in our DFT code, with a search for lower electronic states and Berry phases (96 atoms): 954 s on 8 vCPUs (Intel Xeon).", "r²SCAN single points in our DFT code, with a search for lower electronic states and Berry phases (96 atoms): 567 s on 8 vCPUs (Intel Xeon).", "PBEsol single points in our DFT code, with a search for lower electronic states and Berry phases (96 atoms): 570 s on 8 vCPUs (Intel Xeon).", "LDA single points in our DFT code, with a search for lower electronic states and Berry phases (96 atoms): 426 s on 8 vCPUs (Intel Xeon)."]}